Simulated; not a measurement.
{"formula": "Na4Ac3NpS8", "space_group": "R-3m", "property": "refractive index and optical absorption", "method": {"name": "r²SCAN+rVV10 by independent particles, moved to HSE06's gap, without excitons, local fields, phonons or spin–orbit coupling", "program": "dft", "known_error": "We have no test on magnets, and in our tests on 54 other crystals with direct gaps over 1.2 eV, it missed the refractive index measured below the gap by 3% on average."}, "notes": ["In a magnet one shift for all transitions is crude, and those within an ion's own shell, which colour many such crystals, are missing. With Np, spin–orbit coupling could lower the edge by anything from almost nothing to about 1.2 eV, and no value from this spectrum is corrected for that. If p, d or f levels of Np form a band edge, spin–orbit coupling mixes them, which can brighten a weak or forbidden transition, though not one that parity forbids, and can shrink the spread between polarisations. r²SCAN+rVV10 misplaces the f levels of Np, so the transitions from or to them are unreliable.", "Spin–orbit coupling, which is left out, splits a partly filled f shell, and may change the gap and this spectrum markedly.", "The onsets share the error of HSE06's gap. We have no test on such magnets, and in our tests on four magnetic dioxides of actinides HSE06 missed the measured gap by 0.3 eV on average.", "The remaining notes are on the crystal's structure and ground state.", "A partly filled 5f shell has several states in r²SCAN, and a calculation can end in one that is up to 0.1 eV per atom above the lowest, with another gap and another ranking of the magnetic orders.", "The ground state's moments on neptunium are the spins alone, without the orbital moments that spin–orbit coupling brings. The real moments on neptunium, and their order, may be quite different, or they may vanish.", "r²SCAN puts the filled 5f levels of neptunium too high and the empty ones too low, so the real gap may be much wider than r²SCAN's.", "With spin–orbit coupling a gap in r²SCAN+rVV10 is usually too narrow, so it needn't be nearer the real one than the gap without.", "r²SCAN+rVV10 can choose the wrong magnetic order, or give one to a crystal that really has none."], "caution": "The crystal's structure or ground state is in some doubt; see the notes after the results.", "values": {"refractive_index_at_long_wavelengths": 2.19, "electronic_permittivity": 4.8, "refractive_index_at_589_nm": 2.34, "refractive_index_at_589_nm_by_polarisation": {"across c": 2.42, "along c": 2.16}, "birefringence_at_long_wavelengths": 0.157, "birefringence_at_589_nm": 0.258, "abbe_number": null, "onset_of_direct_absorption_at_1_per_μm_eV": 2.33, "onset_above_band_gap_eV": 0.13, "onset_of_direct_absorption_at_10_per_μm_eV": 3.0, "direct_absorption_at_589_nm_per_μm": 0, "efficiency_of_an_ideal_solar_cell_0.5_μm_thick_by_direct_absorption_percent": 15.5}, "structure": {"cell": {"a": 8.569, "c": 19.736}, "sites": [["Na", "3a", 0, 0, 0], ["Na", "9e", 0.5, 0, 0], ["Ac", "9d", 0.5, 0, 0.5], ["Np", "3b", 0, 0, 0.5], ["S", "6c", 0, 0, 0.2494], ["S", "18h", 0.1607, 0.8393, 0.5802]], "relaxed_in": "r²SCAN+rVV10", "starting_structure": "a calculated one from the Alexandria database"}, "ground_state": {"method": "r²SCAN+rVV10", "program": "dft", "energy_above_hull_meV_per_atom": 14, "magnetic_order": "ferromagnetic", "kind_of_order_is_decided_in_this_method": false}, "notes_on_the_results": {"notes": ["Every transition is moved up by 0.94 eV, which makes the least direct gap 2.20 eV, as in HSE06. That is also its band gap. The calculated cell is nearly 4 copies of a smaller one, whose bands it folds together, so the least direct gap here may be an indirect gap of that smaller cell.", "The transition across r²SCAN+rVV10's least direct gap, at Γ in this cell's folded zone, is weak: its Kane energy 2|p|²/m is 0.45 eV, as a mean over polarisations (0.68 across c and 0.00 along c). That is summed over the 2 transitions within about 0.03 eV of the lowest. The first transition at that point whose mean Kane energy is 1 eV or more lies 2.01 eV higher.", "Some polarisation reaches 1 per μm at 2.27 eV, and at 2.93 eV all of them do, a spread of 0.66 eV. By axis, it is first reached at 2.27 eV across c and 2.93 eV along c.", "Up to 9 eV, the mean ε₂, smoothed by 0.1 eV, has peaks of 1.3 at 3.0 eV and 7.4 at 7.8 eV.", "The mean index rises by 0.1494 from 656 to 486 nm, for an Abbe number of 9.0, which doesn't count, since the crystal absorbs at or near those wavelengths.", "Sunlight (AM1.5G) offers 10.6 mA/cm² above the band gap of 2.20 eV, of which a film 500 nm thick on a mirror, with no reflection at its front, absorbs 8.9. With only the radiative loss of a perfect absorber with that gap, a film's efficiency would be 15.5%.", "The remaining notes are on the crystal's structure and ground state.", "The magnetic order is undecided, since the lowest states are too close to rank with confidence.", "The gap depends on the order: in r²SCAN+rVV10 and on the same k-points, another state, with opposed spins and no net moment, has a gap that is 0.07 eV wider."]}, "run_times": {"this_property": ["HSE06 single point with band energies, 2 runs (16 atoms, 16 k-points, bands at 2 k-points, spin-polarised): 2.9 min each on 32 vCPUs (Intel Xeon).", "PBEsol+U single point, 2 runs (16 atoms, 9 k-points, spin-polarised): 17 to 68 s each on 4 vCPUs (Intel Xeon).", "PBEsol+U search for the lowest filling of the orbitals (16 atoms, 9 k-points, spin-polarised, light settings): 43 s on 4 vCPUs (Intel Xeon).", "r²SCAN+rVV10 single point with independent-particle optics, 2 runs (16 atoms, 98 k-points, spin-polarised): 73 s (1 k-point for the optics, 73 empty bands) and 7.6 min (124 empty bands, k·p interpolation between the k-points) on 16 vCPUs (Intel Xeon).", "Together these used 5.6 vCPU-hours."]}}